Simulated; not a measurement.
{"formula": "ZrTi3Ir4", "space_group": "P4/mmm", "property": "Bader charges", "method": {"name": "r²SCAN, with Bader's analysis of the density", "program": "our DFT code", "known_error": "In our tests on over 100 crystals, our DFT code's and VASP's mean charges of an element differed by 0.01 e in the median, and by about 0.3 e at most, in perchlorates, where our DFT code's match a calculation with all the electrons."}, "notes": ["Sites are numbered by element in the order of the structure's list, and are given only where an element's atoms differ by 0.05 e or more.", "A Bader charge is not an oxidation state: in a salt it's usually smaller, and in an alloy it also counts how the atoms share the space.", "Our own script averages the atoms' charges, and gives any maximum of the density on a bond between two like atoms of a non-metal or metalloid to those atoms.", "Electrons between the atoms, as in an electride, count as an atom's unless the density has a maximum there.", "The values leave out spin–orbit coupling.", "The remaining notes are on the crystal's structure and ground state.", "r²SCAN can give a metal moments that are too large, or that the real one lacks, and can choose the wrong order."], "values": {"mean_charges_e": {"Zr": 1.66, "Ti": 1.52, "Ir": -1.55}, "charges_of_unlike_sites_e": {"Ti1": 1.59, "Ti2": 1.37, "Ti3": 1.59}, "mean_basin_volumes_Å3": {"Zr": 12.7, "Ti": 9.1, "Ir": 21.3}}, "structure": {"cell": {"a": 4.2, "c": 7.087}, "sites": [["Zr", "1a", 0, 0, 0], ["Ti", "1b", 0, 0, 0.5], ["Ti", "1c", 0.5, 0.5, 0], ["Ti", "1d", 0.5, 0.5, 0.5], ["Ir", "4i", 0, 0.5, 0.2756]], "relaxed_in": "r²SCAN", "starting_structure": "a calculated one from the Alexandria database"}, "ground_state": {"method": "r²SCAN", "program": "our DFT code", "energy_above_hull_meV_per_atom": 42, "magnetic_order": "antiferromagnetic"}, "run_times": {"this_property": ["Our DFT code, r²SCAN single point with Bader charges (16 atoms, 360 k-points, spin-polarised): 42 s on 16 vCPUs (AMD EPYC)."]}}